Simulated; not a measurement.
{"formula": "LaSnGe", "space_group": "Cmcm", "property": "Mössbauer parameters", "of": {"nucleus": "119Sn"}, "method": {"name": "r²SCAN", "program": "dft", "known_error": "In our tests its isomer shifts missed 27 measured ones by 0.12 mm/s on average, and its splittings were typically a quarter off, and too large for tin(II)."}, "notes": ["The parameters are for atoms at rest. Velocities are for the γ ray of 23.87 keV. The splitting has the sign of eQVzz, for the excited level's tabulated quadrupole moment Q of −132 mb (Stone, IAEA, INDC(NDS)-0833, 2021).", "The isomer shift is against CaSnO₃ or SnO₂, from the density at the nucleus by a straight line that is fitted to the measured shifts of 27 sites. How well it ranks similar crystals hasn't been tested.", "Spin–orbit coupling is left out, which can move the gradients at and beside Sn. In our tests it moved some heavy elements' by next to nothing, and Bi's in Bi₂Se₃ by over half."], "values": {"sites": {"Sn": {"isomer_shift_mm_per_s": 2.2, "quadrupole_splitting_mm_per_s": 1.96, "Vzz_1e21_V_per_m2": -23.3, "asymmetry": 0.32, "Vzz_axis": "along b"}}}, "structure": {"cell": {"a": 4.368, "b": 18.488, "c": 4.092}, "sites": [["La", "4c", 0, 0.0988, 0.25], ["Sn", "4c", 0, 0.7385, 0.25], ["Ge", "4c", 0, 0.4583, 0.25]], "relaxed_in": "r²SCAN", "starting_structure": "a calculated one from the Alexandria database"}, "ground_state": {"method": "r²SCAN", "program": "dft", "energy_above_hull_meV_per_atom": 20, "magnetic_order": "none"}, "notes_on_the_results": {"notes": ["By Löwdin's projections, Sn's valence shell holds 1.44 s and 2.68 p electrons, of which the p orbital along the axis of Vzz holds 1.11 electrons, and the two across it 0.78 each on average. These counts move charge from anions to cations, so they compare only between sites with like neighbours, and to about 0.03 electron. In our tests such counts followed large changes of a gradient, but not always those of about 10%. In a few test crystals an s electron was worth about +3.6 mm/s of shift, and a p electron −0.4."]}, "run_times": {"this_property": ["r²SCAN single point with electric field gradients, 2 runs (6 atoms): 11 s (1,200 k-points) and 17 s (2,560 k-points) on 16 vCPUs (AMD EPYC).", "r²SCAN single point (6 atoms, 540 k-points): 37 s on 4 vCPUs (AMD EPYC).", "Together these used 9.9 vCPU-minutes."]}}